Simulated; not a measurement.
{"formula": "BaCoRhO6", "space_group": "P1", "property": "electronic permittivity and Born charges", "method": {"name": "HSE06 perturbation theory, with the ions held, on the structure from r²SCAN+U (U = 2.3 eV on Co), in its magnetic order", "program": "dft", "known_error": "In our tests of HSE06 on 15 magnetic insulators, beside four in which it gave no value or didn't finish, the electronic permittivity was typically 6% from the measured one, and no crystal's mean error was much over 10%, except in two compounds of Eu, whose values were 20 and 51% too high, but no tested crystal had a moment on a 4d or 5d metal."}, "notes": ["The indices and the reflectance, at normal incidence, hold well below the gap and above the vibrations, and the polarisability is by Clausius and Mossotti's relation. A single permittivity is a mean over directions, and the single index and the reflectance follow from the mean electronic permittivity. The principal indices are listed lowest first, and the birefringence is their spread.", "Tensors have x along a and y in the plane of a and b, and a Born tensor is that of the atom at its site's listed position, with a row for each direction of the field. An element's sites are numbered in the structure's order.", "The structure's stability wasn't tested in HSE06.", "The remaining notes are on the crystal's structure and ground state.", "The crystal's structure is within 0.1 Å of space group P312.", "r²SCAN+U can choose the wrong magnetic order, or give one to a crystal that really has none.", "With a U, an order of the d orbitals can distort a crystal far more than it really does."], "caution": "Some of these results are doubtful; see the notes after them.", "values": {"electronic_permittivity": 8.92, "refractive_index": 2.99, "principal_refractive_indices": [2.054, 3.2, 3.507], "birefringence": 1.452, "reflectance_below_the_gap": 0.248, "electronic_polarisability_Å3_per_formula_unit": 22.0, "electronic_permittivity_tensor": [[11.9, 0.8, -0.36], [0.8, 10.5, 0.47], [-0.36, 0.47, 4.28]], "born_charges_e": [{"site": "Ba", "mean": 3.09, "tensor": [[2.34, 0.29, -0.43], [0.29, 2.08, 0.66], [-0.02, 0.02, 4.86]]}, {"site": "Co", "mean": 5.24, "tensor": [[7.86, 0.06, -0.69], [-0.1, 7.53, 0.61], [-0.11, 0.29, 0.33]]}, {"site": "Rh", "mean": 5.19, "tensor": [[5.11, -2.6, 0.11], [-2.27, 8.09, -0.39], [0.4, -0.41, 2.38]]}, {"site": "O1", "mean": -2.39, "tensor": [[-3.17, 0.66, 1.44], [2.29, -2.47, -0.01], [0.73, 0.29, -1.54]]}, {"site": "O2", "mean": -2.68, "tensor": [[-5.11, 2.82, -0.12], [0.77, -1.76, 0.42], [-0.04, 0.7, -1.16]]}, {"site": "O3", "mean": -2.63, "tensor": [[-0.93, -1.68, 0.11], [0.57, -5.74, 0.1], [-0.58, 0.38, -1.21]]}, {"site": "O4", "mean": -1.63, "tensor": [[-1.74, -0.65, 0.64], [-1.0, -2.08, 0.16], [-0.04, -0.42, -1.06]]}, {"site": "O5", "mean": -2.57, "tensor": [[-1.49, 1.68, -0.55], [-0.52, -4.7, -1.14], [-0.65, -0.61, -1.52]]}, {"site": "O6", "mean": -1.63, "tensor": [[-2.87, -0.58, -0.51], [-0.02, -0.95, -0.41], [0.32, -0.25, -1.08]]}]}, "structure": {"cell": {"a": 4.994, "b": 5.038, "c": 5.786, "alpha": 89.84, "beta": 89.55, "gamma": 60.61}, "sites": [["Ba", "1a", 0, 0, 0], ["Co", "1a", 0.3301, 0.3272, 0.5013], ["Rh", "1a", 0.6652, 0.6685, 0.5013], ["O", "1a", 0.0071, 0.6154, 0.3177], ["O", "1a", 0.0115, 0.3771, 0.6843], ["O", "1a", 0.3742, 0.0157, 0.3205], ["O", "1a", 0.3749, 0.6124, 0.6815], ["O", "1a", 0.6132, 0.0041, 0.687], ["O", "1a", 0.6191, 0.3737, 0.323]], "relaxed_in": "r²SCAN+U (U = 2.3 eV on Co)", "starting_structure": "a calculated one from the Alexandria database"}, "ground_state": {"method": "r²SCAN+U", "program": "dft", "energy_above_hull_meV_per_atom": 93, "magnetic_order": "antiferromagnetic"}, "notes_on_the_results": {"notes": ["For one entry of the Born tensor of the site Co, r²SCAN+U gives 5.63 e and HSE06 gives 7.86 e. So large a difference is rare in our runs, and either calculation's Born charges may be far off, as may any figure that rests on them.", "Where the gap without exact exchange is narrow or closed, as it is here, HSE06's electronic permittivity can be far off.", "The remaining notes are on the crystal's structure and ground state.", "The crystal's relaxation began in space group P312 with 9 atoms in the primitive cell, and didn't keep that symmetry.", "The crystal has moments on Rh, which has no U, and in our tests on such compounds the gap in r²SCAN+U was typically a third of HSE06's.", "The ground state leaves out spin–orbit coupling, which is strong on Rh, and can change or remove the moments, and with them the order and any gap."]}, "run_times": {"this_property": ["HSE06 single point (18 atoms, 32 k-points, spin-polarised): 12 min on 16 vCPUs (Intel Xeon).", "HSE06 DFPT permittivity and Born charges with their ground state (18 atoms, 32 k-points, further k-points of its own for the field's response, spin-polarised): 16 min on 32 vCPUs (Intel Xeon).", "Together these used 11 vCPU-hours."]}}